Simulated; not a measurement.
{"title": "The binding of Al–S pairs in Mo", "host": {"structure": "body-centred cubic", "space_group": "Im-3m (229)", "sites_in_the_supercell": 108, "its_shortest_side_Å": 13.4}, "method": "Plane-wave PAW DFT in VASP 6.6.1, at 0 K and with no zero-point energy, in one periodic supercell of the ideal crystal. The learned potential PET-MAD proposed starts, and r²SCAN relaxed them. PBEsol and RPBE are single points on those structures, scaled to each one's own volume, and might themselves prefer others. All three share r²SCAN's corrections for a denser k-mesh and for elastic images. Relaxations were at a fixed lattice, at 420 eV on a 2×2×2 Γ-centred mesh. The pairs' began shaken, and any symmetry that they nearly ended with was then made exact. The guests' values are from final single points at 500 eV, on a 3×3×3 Γ-centred mesh, with Gaussian smearing of 0.2 eV extrapolated to none. The denser mesh is 5×5×5 Γ-centred, with r²SCAN's density held, so VASP warns of its stress and forces, which aren't used. The potential relaxed 24 placings of the pair, and r²SCAN 5 of those: the nearest few, and the potential's lowest. So a lower form, or a bound one further apart, can have been missed. Sites are compared without the correction for images, with a replaced atom going to the bulk. No run with a guest had spin.", "definitions": "A binding energy is the total energy of the two lone guests' cells, less that of the pair's cell and the perfect one, so it's positive where they attract. It's corrected for each cell's elastic energy with its periodic images, by point dipoles in an anisotropic continuum, from r²SCAN's stresses and stiffness in all three methods. Each guest is on the site that r²SCAN found lowest for it alone, of those listed as tried, and may shift in a pair. Only the lowest place of each sort is given, and another, such as a second kind of void, can lie within 0.03 eV. The host lacks only the atoms that the guests replace. No further vacancy, antisite or third guest takes part, and nothing precipitates, though any of those may lie far lower. Spins are collinear, with no spin–orbit coupling. A relaxation volume is that by which the free crystal would swell, and a moment is that in the atom's own sphere. A guest's neighbours are the host's atoms up to 0.35 Å beyond its nearest. A lone guest's offset of under 0.1 Å from its site may only be left from a shaken start.", "lab_check": "Pairs of two substitutional guests narrowly missed one of our marks against measurements. For five first-neighbour pairs of In in Cu and Ag, measured by perturbed angular correlation (tabulated by Baumvol et al., Phys. Rev. B 22, 5115), r²SCAN's mean error is 0.032 eV, or 29% of their mean binding, where the mark was 30%. But its mean error in their differences is 78% of the mean difference, where the mark was 70%. The sign is right in those five, and in five of six others of In in Ag (measured by Sternik and Królas). The sixth, In–Mn, attracts in the lab, while r²SCAN finds next to no binding. No other host, and no non-metal guest, was checked.", "known_errors": "The cell's size is probably the largest error. Going from 108 to 256 atoms moved r²SCAN's binding energy of the closest pair by 0.004 eV (2%) for Al–Al in Cu and 0.005 (10%) for Cu–Cu in Al, but by 0.08 (48%) for Ti–O in Al, whose greatest fell by 0.06 (60%). So one of under about 0.1 eV may be the cell's, even where the methods agree. Relaxing at the coarser settings can leave 0.02 eV, which is 20% of a weak binding of 0.1 eV. In five cases, denser meshes moved r²SCAN's by up to 0.024 eV (at most 14% of a case's largest), and the other two methods', with the shared correction, by up to 0.04 (at most 42%). In two, a higher cutoff with harder datasets moved them by up to 0.008 eV (5%). Those tests moved a lone guest's relaxation volume by up to 1.3 Å³ (20%). A harder search with the same potential, from another seed, found no lower pair in 6 of 6 cases. All these tests were in Al or Cu, but for one of the self-consistent mesh in Mo. Halving the smearing moves a binding energy by 0.005 eV on average (5% of a weak one), and by up to 0.025. No second code has repeated these values.", "host's_volume_per_atom_Å³": {"r²SCAN": 15.7, "PBEsol": 15.36, "RPBE": 16.04}, "lone_guests_in_r²SCAN": {"Al": {"site": "in place of Mo", "neighbours_Å": "8 Mo at 2.76", "off_its_site_Å": 0.0, "Bader_charge": 1.05, "relaxation_volume_Å³": -1.1, "principal_elastic_dipoles_eV": [-1.8, -1.8, -1.8]}, "S": {"site": "in place of Mo", "other_sites_tried_eV_above_it": {"between the sites": 2.58}, "neighbours_Å": "4 Mo at 2.60, 4 Mo at 2.85", "off_its_site_Å": 0.2, "Bader_charge": -1.04, "relaxation_volume_Å³": -2.4, "principal_elastic_dipoles_eV": [-4.3, -4.1, -4.1]}}, "pairs": [{"distance_Å": 3.07, "binding_energy_eV": {"r²SCAN": -0.126, "PBEsol": -0.099, "RPBE": -0.115}, "of_which_the_corrections_eV": {"for_images": 0.002, "to_the_densest_mesh": -0.075}, "r²SCAN": {"their_sites'_distance_Å": 3.15, "shared_neighbours": 4, "change_in_relaxation_volume_Å³": 0.0, "host's_largest_move_Å": 0.06, "Al": {"neighbours_Å": "3 Mo at 2.72, 1 Mo at 2.73, 2 Mo at 2.80, 2 Mo at 2.81, 1 Mo at 3.04", "off_its_site_Å": 0.08, "Bader_charge": 1.04}, "S": {"neighbours_Å": "1 Mo at 2.49, 2 Mo at 2.61, 1 Mo at 2.68, 1 Mo at 2.76, 2 Mo at 2.83", "off_its_site_Å": 0.24, "Bader_charge": -1.05}}}, {"distance_Å": 3.08, "binding_energy_eV": {"r²SCAN": -0.157, "PBEsol": -0.143, "RPBE": -0.116}, "of_which_the_corrections_eV": {"for_images": 0.001, "to_the_densest_mesh": -0.08}, "r²SCAN": {"their_sites'_distance_Å": 2.73, "shared_neighbours": 0, "change_in_relaxation_volume_Å³": 1.2, "host's_largest_move_Å": 0.06, "Al": {"neighbours_Å": "3 Mo at 2.75, 4 Mo at 2.77", "off_its_site_Å": 0.0, "Bader_charge": 0.92}, "S": {"neighbours_Å": "1 Mo at 2.41, 3 Mo at 2.60", "off_its_site_Å": 0.35, "Bader_charge": -1.04}}}, {"distance_Å": 4.62, "binding_energy_eV": {"r²SCAN": 0.0, "PBEsol": -0.001, "RPBE": -0.018}, "of_which_the_corrections_eV": {"for_images": 0.002, "to_the_densest_mesh": -0.061}, "r²SCAN": {"their_sites'_distance_Å": 4.46, "shared_neighbours": 2, "change_in_relaxation_volume_Å³": -0.3, "host's_largest_move_Å": 0.05, "Al": {"neighbours_Å": "8 Mo at 2.76, 2 Mo at 3.10, 2 Mo at 3.11", "off_its_site_Å": 0.01, "Bader_charge": 1.05}, "S": {"neighbours_Å": "2 Mo at 2.59, 4 Mo at 2.72, 2 Mo at 2.86", "off_its_site_Å": 0.16, "Bader_charge": -1.04}}}, {"distance_Å": 5.11, "binding_energy_eV": {"r²SCAN": 0.032, "PBEsol": 0.032, "RPBE": 0.025}, "of_which_the_corrections_eV": {"for_images": 0.002, "to_the_densest_mesh": -0.055}, "r²SCAN": {"their_sites'_distance_Å": 5.23, "shared_neighbours": 0, "change_in_relaxation_volume_Å³": 0.0, "host's_largest_move_Å": 0.04, "Al": {"neighbours_Å": "2 Mo at 2.75, 5 Mo at 2.76, 1 Mo at 2.77", "off_its_site_Å": 0.02, "Bader_charge": 1.05}, "S": {"neighbours_Å": "1 Mo at 2.55, 2 Mo at 2.60, 1 Mo at 2.70, 1 Mo at 2.78, 2 Mo at 2.85", "off_its_site_Å": 0.21, "Bader_charge": -1.03}}}], "greatest_binding_energy_of_these_eV": {"r²SCAN": 0.032, "PBEsol": 0.032, "RPBE": 0.025}, "the_methods'_agreement": {"the_closest_form": "repels in r²SCAN, PBEsol and RPBE", "each_method's_lowest_form": "attracts in r²SCAN, PBEsol and RPBE", "methods_that_prefer_another_form_than_r²SCAN's_by_over_0.02_eV": "none"}, "pairing_constant": {"about": "The number of pairs over the product of the lone guests' numbers, all three counted per host atom, in a dilute solution at equilibrium. It's summed over the listed forms that bind, each by its number of orientations, and has no vibrational or magnetic entropy, so it's good only to an order of magnitude at best. It's less sure where a lone guest rattles on its site, as F does in Cu, whose 24 orientations could as well count as one. The guests may not move fast enough to reach it.", "log10_at_100_°C": {"r²SCAN": 1.0, "PBEsol": 1.0, "RPBE": 0.9}, "log10_at_400_°C": {"r²SCAN": 0.8, "PBEsol": 0.8, "RPBE": 0.8}}, "atoms_near_r²SCAN's_lowest_pair_Å": "Al 0.00 0.00 0.00; S 1.65 1.65 4.54; Mo 3.16 3.16 3.16; Mo 0.03 3.15 3.18; Mo 3.15 0.03 3.18; Mo 0.02 0.02 3.13; Mo 1.60 1.60 1.56; Mo -1.58 -1.58 1.61; Mo -1.59 -1.59 -1.59; Mo 1.61 -1.59 -1.59; Mo -1.59 1.61 -1.59; Mo -1.58 1.60 1.61; Mo 1.60 -1.58 1.61; Mo 1.61 1.61 -1.58; Mo 3.17 3.17 6.31; Mo 0.01 3.17 6.32; Mo 3.17 0.01 6.32; Mo 0.01 0.01 6.31; Mo 0.01 -3.10 0.01; Mo -3.10 0.01 0.01; Mo 0.01 0.01 -3.11; Mo 3.13 0.01 0.01; Mo 0.01 3.13 0.01; Mo 1.58 4.78 4.75; Mo 4.78 1.58 4.75; Mo -1.58 1.58 4.75; Mo 1.58 -1.58 4.75; Mo 1.59 1.59 7.90", "doubts": ["Some of these results are doubtful; see the notes after them."], "notes_on_the_results": {"doubts": ["At 3.07, 3.08, 4.62 and 5.11 Å, the correction to the densest mesh is over half the size of r²SCAN's binding energy, and a denser one could change it again. The methods share that correction, so their agreement doesn't test it."]}, "run_times": ["a reference's energy against its size, by r²SCAN in VASP (1 atoms): 62 s on 32 vCPUs (AMD EPYC).", "a reference's energy against its size, by PBEsol in VASP (1 atoms): 46 s on 32 vCPUs (AMD EPYC).", "a reference's energy against its size, by RPBE in VASP (1 atoms): 48 s on 32 vCPUs (AMD EPYC).", "a relaxation by r²SCAN at the quick settings, in VASP, 11 runs (108 to 109 atoms): 2,053 to 14,602 s each on 32 vCPUs (AMD EPYC, Intel Xeon).", "the strained host, for its stiffness, by r²SCAN in VASP, 6 runs (1 atoms): 311 to 1,766 s each on 32 vCPUs (AMD EPYC).", "tests of the perfect cell for a distortion and a moment, by r²SCAN in VASP (108 atoms): 12,443 s on 32 vCPUs (AMD EPYC).", "a single point by r²SCAN at the final settings, and on a denser mesh with its density held, in VASP, 9 runs (108 to 109 atoms): 3,235 to 12,840 s each on 32 vCPUs (AMD EPYC, Intel Xeon).", "a search with the learned potential PET-MAD, 6 runs: 39 to 91 s each on 8 vCPUs (AMD EPYC, Intel Xeon).", "a single point by PBEsol at the final settings, in VASP, 7 runs (108 atoms): 824 to 2,524 s each on 32 vCPUs (AMD EPYC, Intel Xeon).", "a single point by RPBE at the final settings, in VASP, 7 runs (108 atoms): 578 to 2,926 s each on 32 vCPUs (AMD EPYC, Intel Xeon)."]}